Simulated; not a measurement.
{"fragment": "Si(CH3)3", "formula": "SiC3H9", "face": "W(110)", "about": "Part of a network of reactions for the thermal atomic layer deposition of W on itself. The slab was cut from the crystal at rev-vdW-DF2's lattice (a = 3.172 Å), and is 6.7 Å thick, with its lowest 50% of atoms held. In rev-vdW-DF2's tests of this slab with Cl, CO and an adatom, a finer k-mesh than the energies' moved an energy of adsorption by up to 0.04 eV (2.1%), a wider cell (where the site was the same) by 0.010 eV (0.5%), and more held layers by 0.02 eV (0.8%), where the percentages are of those energies' mean size.", "method": "Plane-wave PAW DFT. rev-vdW-DF2 made the structures and vibrations, from starts that learned potentials proposed, and r²SCAN+rVV10, optB88-vdW and RPBE are single points on those structures. optB88-vdW is close kin to rev-vdW-DF2, so their agreement shows little, and RPBE has no dispersion, so it binds large fragments too weakly. A star marks what is adsorbed. Each fragment is alone in its cell on a clean face, where a film that grows is crowded and rough. Energies are electronic, with no zero-point energy unless they say so. The slab is W64, with its lowest 32 atoms held, in a cell of 1.14 nm² by 25 Å, with a dipole correction. Its k-mesh is 3×3 for structures and 3×3 for energies, which are extrapolated from a Gaussian smearing of 0.2 eV. Each energy had a search for lower electronic states. rev-vdW-DF2's also tested for a magnet, and the other methods have spin only where it found one. Free molecules and solids were relaxed in rev-vdW-DF2 too, in cells and meshes of their own, and each method has one cutoff for them and the slab. Atoms count as bonded within 1.22 times the sum of their covalent radii plus 0.1 Å, and hollows of different stacking aren't told apart. Wavenumbers are with the slab held still, so by the reduced mass the stretch of a bond to one of its atoms is too low, by up to about half where that atom is much the lighter.", "search": "The learned potential PET-MAD relaxed 112 starts, which were made by docking it at random sites. It then tried 64 changes to the lowest. Another learned potential relaxed 144 more starts. DFT relaxed 3 of the proposed structures.", "known_errors": ["Against 9 binding energies of H, O and small molecules on Ru, Rh and Ir, derived from measurements, the mean absolute error was 0.33 eV (29% of the mean size) in rev-vdW-DF2, 0.49 (43%) in r²SCAN+rVV10, 0.33 (29%) in optB88-vdW and 0.29 (25%) in RPBE. In rev-vdW-DF2, all of them were too strong. RPBE's error is mostly that of NH₃ and two alkanes, which it binds too weakly or not at all. In rev-vdW-DF2, 7 differences between them of over 0.2 eV (0.61 on average) were 25% off, and 100% had the right sign. So rev-vdW-DF2 missed our pass mark (0.2 eV and 25%, with differences under 50% off and 85% right in sign). Trends between faces are barely tested. No measured case had a halogen, a precursor or a large ligand, or was on Mo or a compound.", "A random 75 early fragments were searched again, about three times as hard and from another seed. In rev-vdW-DF2 that found a state over 0.1 eV lower (3% of a mean formation energy) in 6 of them, by at most 0.8 eV. The larger ones among them had had about 50 to 65 starts on PET-MAD, where later ones have 112."], "formation_energy_eV": {"reaction": "3 CH4(g) + SiH4(g) → Si(CH3)3* + 3.5 H2(g)", "rev-vdW-DF2": -0.54, "r²SCAN+rVV10": -0.77, "optB88-vdW": -0.43, "RPBE": 0.84, "range": "1.61 eV, 250% of their mean size (0.34 eV without RPBE)", "signs": "differ, but only by RPBE's"}, "in_rev-vdW-DF2": {"bonded": "Si to 3 W; C to 1 W (×2); H to 1 W (×2)", "bonds_to_the_slab_Å": {"Si5–W(s)": [2.62, 2.79, 2.79], "C6–W(s)": [2.65], "H8–W(s)": [2.14], "C10–W(s)": [2.65], "H12–W(s)": [2.14]}, "own_bonds_Å": {"C1–Si5": 1.91, "Si5–C6": 1.92, "Si5–C10": 1.92}, "bader_charge_e": -0.28, "bader_charges_e": {"C1": -0.67, "Si5": 1.76, "C6": -0.75, "C10": -0.75}, "work_function_eV": {"clean": 5.02, "with_it": 4.27}, "d_band_centre_of_the_bonded_atoms_when_clean_eV": 0.0, "largest_move_of_a_slab_atom_Å": 0.1, "wavenumbers_cm-1": "82 93 99 129 193 199 208 215 225 264 267 320 576 631 642 705 711 717 754 802 821 1212 1272 1283 1292 1310 1392 1405 1410 1417 2526 2531 2920 2946 2949 3005 3019 3022 3034", "poses_and_their_eV_above_it_on_the_structures_mesh": [["Si to 3 W; C to 1 W (×2); H to 1 W (×2)", 0.0], ["C to 1 W (×2); H to 1 W (×2); Si to 3 W", 0.0], ["C to 1 W (×2); Si to 3 W", 0.09]], "structure_Å": "C1 0.00 0.00 3.45; H2 0.34 -0.24 4.47; H3 0.00 1.09 3.33; H4 -1.03 -0.36 3.33; Si5 1.18 -0.84 2.22; C6 1.12 -2.69 2.75; H7 2.02 -2.91 3.35; H8 1.10 -3.57 2.02; H9 0.21 -2.84 3.34; C10 2.91 -0.18 2.74; H11 2.75 0.73 3.35; H12 3.72 0.14 2.02; H13 3.41 -0.95 3.34; W(s) 0.94 -2.64 0.10; W(s) 0.03 -0.02 0.01; W(s) 2.80 -0.02 0.10"}, "run_times": ["a search for a fragment's poses with the learned potential PET-MAD (77 atoms): 512 s on 16 vCPUs (AMD EPYC).", "relaxations with a learned potential, and not DFT (77 atoms): 23 s on one shared H100.", "rev-vdW-DF2 relaxation of a slab, 4 runs (64 to 77 atoms): 78 to 384 s each on 16 vCPUs (AMD EPYC, Intel Xeon).", "rev-vdW-DF2 single point on a slab, with a search for lower electronic states, 3 runs (64 to 77 atoms): 122 to 529 s each on 16 vCPUs (AMD EPYC, Intel Xeon).", "r²SCAN+rVV10 single point on a slab, with a search for lower electronic states, 2 runs (64 to 77 atoms): 151 to 498 s each on 16 vCPUs (AMD EPYC, Intel Xeon).", "optB88-vdW single point on a slab, with a search for lower electronic states, 2 runs (64 to 77 atoms): 45 to 73 s each on 16 vCPUs (AMD EPYC).", "RPBE single point on a slab, with a search for lower electronic states, 2 runs (64 to 77 atoms): 29 to 32 s each on 16 vCPUs (AMD EPYC).", "rev-vdW-DF2 force constants of an adsorbate by finite differences in the DFT code, 3 runs (77 atoms): 687 to 900 s each on 16 vCPUs (AMD EPYC)."]}